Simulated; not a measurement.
{"formula": "Lu2WO6", "space_group": "P2_12_12_1", "property": "point defect", "of": {"defect": "O vacancy", "site": ["O", "4a", 0.09, 0.8421, 0.032]}, "method": {"name": "r²SCAN supercell at one k-point, searched from several starting structures in PBEsol, corrected for its size, and set against HSE06's band edges", "program": "VASP 6.6.1, with our DFT code for the band edges and the permittivity, our DFT code for the search for higher spins, and pydefect 0.10.1 for the correction", "known_error": "Seven anion vacancies' levels were 0.6 eV from measured ones on average; formation energies were 0.5 eV off for Schottky and Frenkel pairs, nearly all in halides, and a like calculation of neutral oxygen vacancies was 0.8 eV off."}, "notes": ["The remaining notes are on the crystal's structure and ground state.", "In a wide-gap oxide of Ti, V, Nb, Ta, Mo or W, the gap in r²SCAN is typically 0 to 15% below the measured edge of absorption, by our tests.", "With spin–orbit coupling a gap in r²SCAN is usually too narrow, so it needn't be nearer the real one than the gap without."], "caution": "Some of these results are doubtful; see the notes after them.", "values": {"host_band_gap_eV": 4.97, "stable_charges": null, "transition_levels": [{"charges": "+2/+1", "above_valence_band_eV": 3.88, "below_conduction_band_eV": 1.08}, {"charges": "+1/0", "above_valence_band_eV": 3.92, "below_conduction_band_eV": 1.05}, {"charges": "0/-1", "above_valence_band_eV": 4.43, "below_conduction_band_eV": 0.53}], "formation_energy_with_fermi_level_at_valence_band_top_eV": {"+2": -4.99, "+1": -1.11, "0": 2.81, "-1": 7.25}, "formation_energy_with_fermi_level_in_mid_gap_eV": -0.02, "growth_for_these_energies": {"favours_the_defect": "most", "chemical_potentials_from_elements_at_0_K_eV": {"O": -3.27}, "in_equilibrium_with": ["elemental W", "solid Lu₆WO₁₂ from the Materials Project"]}, "opposite_growth": {"chemical_potentials_from_elements_at_0_K_eV": {"O": -1.1}, "in_equilibrium_with": ["O₂ gas at 1000 K and 1 bar"], "adds_to_formation_energy_eV": 2.17}, "unpaired_electrons": {"+2": 0, "+1": 1, "0": null, "-1": 1}, "capture_of_a_carrier": {"charge_before": 1, "captures": "hole", "zero_phonon_line_eV": 3.88, "relaxation_energy_eV": 1.29, "mean_phonon_energy_meV": 57, "huang_rhys_factor": null, "classical_barrier_to_nonradiative_capture_eV": null, "emission_peak_if_radiative_eV": 2.59, "emission_width_at_300_K_eV": 0.71}}, "structure": {"cell": {"a": 5.135, "b": 8.94, "c": 9.753}, "sites": [["Lu", "4a", 0.0147, 0.1038, 0.4674], ["Lu", "4a", 0.04, 0.2194, 0.8736], ["W", "4a", 0.0376, 0.4948, 0.3448], ["O", "4a", 0.09, 0.8421, 0.032], ["O", "4a", 0.1778, 0.6381, 0.8182], ["O", "4a", 0.1776, 0.9543, 0.302], ["O", "4a", 0.1975, 0.6412, 0.2345], ["O", "4a", 0.2345, 0.1155, 0.0699], ["O", "4a", 0.2468, 0.5896, 0.4955]], "relaxed_in": "r²SCAN", "starting_structure": "a calculated one from the Alexandria database"}, "ground_state": {"method": "r²SCAN", "program": "our DFT code", "energy_above_hull_meV_per_atom": 25, "magnetic_order": "none"}, "notes_on_the_results": {"notes": ["Charges from +2 to −2 were calculated, in a supercell of 72 atoms whose images lie 10.3 Å apart. There, at one mean-value k-point, away from Γ, VASP relaxed 14 defect structures with PBEsol, and then, with r²SCAN, the best at each charge that the defect held. A relaxation stops, often at its first step in the second functional, once it is predicted to gain under 4 meV more in the first or 8 meV in the second, and that gain is counted. One that runs out of steps may have up to 50 meV left. The size correction (after Kumagai and Oba) uses a static permittivity of 17.1 to 19.3 by axis. Of three sites it is on the one that is lowest at a charge of +2, by 0.27 and 0.28 eV in PBEsol. Its other charges were started only there, and on another site its levels may differ. Of the six sites that O has, only three were calculated.", "Aligned by the mean electrostatic potential, HSE06's valence-band top lies 0.78 eV below r²SCAN's, and its conduction-band bottom 0.45 eV above r²SCAN's, whose gap is 3.73 eV with the supercell's settings. These values leave out spin–orbit coupling, which narrows the ground state's gap by 0.15 eV. Unless it is said below, a deep level stays put while those edges move, so its depth changes by that edge's shift.", "At a charge of +2, its nearest W (at first 1.93 Å away) moves about 0.15 Å outwards, and its 2 nearest Lu (at first 2.19 Å away) move about 0.15 Å outwards. At a charge of +1, with one unpaired electron and 62% of the atoms' spin on one W, its nearest W (at first 1.93 Å away) moves about 0.1 Å outwards, and its 2 nearest Lu (at first 2.19 Å away) move about 0.1 Å outwards. At a charge of 0, with two unpaired electrons and 64% of the atoms' spin on one W, its nearest W (at first 1.93 Å away) moves by under 0.05 Å on average, and its 2 nearest Lu (at first 2.19 Å away) move by under 0.05 Å on average. At a charge of −1, with one unpaired electron and 78% of the atoms' spin on one W, its nearest W (at first 1.93 Å away) moves about 0.05 Å inwards, and its 2 nearest Lu (at first 2.19 Å away) move by up to 0.2 Å inwards.", "Where a closed shell's last filled and first empty orbitals lay close in energy and were at least partly localised, our DFT code relaxed it in r²SCAN both without spin and as a triplet. For the charge of −2, where they lay 0.10 eV apart, the triplet was then relaxed in VASP too, and there it lies 0.82 eV lower than the closed shell once the spread carriers have moved with the band edges (0.36 eV lower before), and so takes its place. No state with opposed spins and no net moment was sought.", "At a charge of +1 the defect can capture a hole from the valence-band top, which frees 3.88 eV. The atoms then move, by 5.6 amu^½ Å in mass-weighted distance, and give 1.29 eV to phonons, so the emission peaks at 2.59 eV. Of that relaxation, 0.35 eV is the correction for the cell's size, mostly for the ions' polarisation beyond it. The motion and its forces are only those within the cell. By the forces that set off that motion, the phonons' mean energy is 57 meV. That makes the band 0.64 eV wide at half its height in the cold, and 0.71 eV at 300 K. The classical barrier to capture and the Huang–Rhys factor are too sensitive to the small forces that were left on the initial structure to be given. Any error in HSE06's gap passes into these energies. Stiff modes rule the phonons' mean energy, and far softer ones the atoms' motion, so a Huang–Rhys factor made from that energy couldn't be trusted. The hole is taken from its band's edge, though by this method it first traps itself in this crystal, by 0.93 eV, which would lower the zero-phonon line by as much. In our tests in GaN, this method's emission peaks were 0.15 to 0.9 eV too low.", "The spin isn't settled, since with no unpaired electrons the charge of 0 lies only about 0.14 eV higher than with two.", "This method gives each carrier all of its band edge's move from r²SCAN to HSE06, or none of it, though a carrier may really take a part. Carriers in a wide orbital are given all of it, which raises the calculated state by 0.5 eV at a charge of −2, and may be too much. So the energy at a charge of −2 turns on that, and isn't settled. That leaves the list of stable charges unsettled.", "These numbers aren't settled, and are only for information. The charges that came out stable are +2, +1, 0 and −1. With the Fermi level at the valence-band top, the formation energy came out at 12.24 eV at a charge of −2.", "O₂ is taken as no richer than at 1000 K and 1 bar, and all else is at 0 K. With the Fermi level less than 2.50 eV above the valence-band top its energy is below zero, so it would form until it had pushed the Fermi level back.", "By this method, the last electron at a charge of −1 is bound hardly more deeply, if at all, than one that traps itself in the perfect crystal, which gains 0.68 eV with its self-interaction avoided. So it may belong or pass to the host, and that charge may not be stable. The charge +1 is stable by only 0.02 eV, which is within this method's error, so it may not be stable at all. Each charge's spin was chosen at a k-point that splits degenerate levels, and in PBEsol unless another came close there or a triplet was run as above, so a higher one may be the true one. In such a compound of W, HSE06's gap may be too wide as well as too narrow, and the levels' depths err with it. The edges' error also passes into the formation energies of charged states, and of those with a shallow or localised carrier.", "The remaining notes are on the crystal's structure and ground state.", "The crystal lies 25 meV per atom above another structure of this formula, a measured one (COD 7712111) in space group P2/c.", "The ground state's band edges weren't searched for again with spin–orbit coupling, so its gap with that may be too wide."]}, "run_times": {"this_property": ["Our DFT code, r²SCAN single point (36 atoms, 24 k-points): 34 s on 4 vCPUs (AMD EPYC).", "Our DFT code, HSE06 single point with band energies (36 atoms, 18 k-points, bands at 3 k-points): 5.7 min on 16 vCPUs (AMD EPYC).", "Our DFT code, r²SCAN single point with band energies (36 atoms, 54 k-points, bands at 4 k-points): 16 s on 16 vCPUs (AMD EPYC).", "Our DFT code, r²SCAN DFPT Γ-point phonons, permittivity and Born charges with their ground state (36 atoms, 24 k-points, further k-points of its own for the field's response): 3.0 min on 16 vCPUs (AMD EPYC).", "pydefect, finite-size charge corrections, 18 runs: 2 to 3 s each on 4 vCPUs, summing to 46 s.", "Our DFT code, r²SCAN relaxation of a supercell's atoms, to compare its spins, 2 runs (71 atoms, 1 k-point): 2.5 min (4 steps) and 15 min (spin-polarised, 9 steps) on 4 vCPUs (Intel Xeon).", "Its runs, timed or not, include those on the perfect crystal, and any on an element, but not those behind its hull of competing phases."]}}